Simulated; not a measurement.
{"formula": "Pb5Zr3Ti2O15", "space_group": "Cmm2", "property": "effective masses", "method": {"name": "r²SCAN without spin–orbit coupling or phonons, as the bare bands' conductivity masses, averaged over each edge's carriers at 300 K", "program": "The DFT code and BoltzTraP2 26.3.1", "known_error": "Without spin–orbit coupling, masses in compounds of Tl, Pb, Bi, Po or At can be far off, and in our tests on two lead chalcogenides were about four times the measured ones or more."}, "notes": ["A carrier's mass is the harmonic mean over directions.", "The distance to the next band is the least at one k-point, among the states within 0.1 eV of the edge.", "Spin–orbit coupling on its heavy atoms can change the masses markedly.", "Coordinates of k are in the reciprocal axes of the conventional cell.", "The remaining notes are on the crystal's structure and ground state.", "The gap in r²SCAN is typically 20 to 30% too narrow, by our tests."], "values": {"electron_mass_mₑ": 1.4, "electron_masses_by_direction_mₑ": {"along a": 0.63, "along b": 3.0, "along c": 6.7}, "electron_density_of_states_mass_mₑ": 2.0, "effective_density_of_conduction_states_at_300_K_per_cm3": 7.3e+19, "conduction_bottom_at": "zone-boundary point k = (0, 0, 0.5)", "distance_to_the_next_conduction_band_eV": 0.21, "hole_mass_mₑ": 0.62, "hole_masses_by_direction_mₑ": {"along a": 0.49, "along b": 0.52, "along c": 1.2}, "hole_density_of_states_mass_mₑ": 1.1, "effective_density_of_valence_states_at_300_K_per_cm3": 2.8e+19, "valence_top_at": "zone-boundary point k = (0.5, 0.5, 0)", "distance_to_the_next_valence_band_eV": 0.0}, "structure": {"cell": {"a": 5.692, "b": 28.485, "c": 4.302}, "sites": [["Pb", "2a", 0, 0, 0], ["Pb", "4e", 0, 0.2032, 0.013], ["Pb", "4e", 0, 0.3966, 0.0047], ["Zr", "2b", 0, 0.5, 0.5669], ["Zr", "4e", 0, 0.1037, 0.5698], ["Ti", "4e", 0, 0.2977, 0.5634], ["O", "2b", 0, 0.5, 0.1097], ["O", "4c", 0.25, 0.25, 0.6584], ["O", "4e", 0, 0.1043, 0.1116], ["O", "4e", 0, 0.2967, 0.157], ["O", "8f", 0.2369, 0.3457, 0.6531], ["O", "8f", 0.2477, 0.0516, 0.6506]], "relaxed_in": "r²SCAN", "starting_structure": "a calculated one from the Materials Project"}, "ground_state": {"method": "r²SCAN", "program": "dft", "energy_above_hull_meV_per_atom": 31, "magnetic_order": "none"}, "notes_on_the_results": {"notes": ["The remaining notes are on the crystal's structure and ground state.", "The crystal's relaxation began in space group Cm with 25 atoms in the primitive cell, and ended within 0.03 Å of the higher symmetry of space group Cmm2."]}, "run_times": {"this_property": ["r²SCAN single point with band energies, 6 runs (25 atoms, 30 k-points): from 20 s (bands at 42 k-points) to 97 s (bands at 320 k-points) on 16 vCPUs (AMD EPYC), summing to 6.8 min.", "BoltzTraP2, band interpolation and Boltzmann transport (25 atoms, 5 bands, 769 irreducible k-points): 17 s on 4 vCPUs (Intel Xeon).", "Together these used 1.8 vCPU-hours."]}}